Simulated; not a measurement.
{"step": "COH* → CO* + H*", "face": "CoSi₂(110)", "about": "Part of a network of reactions for the thermal atomic layer deposition of CoSi2 on itself. The slab was cut from the crystal at rev-vdW-DF2's lattice (a = 5.349 Å), and is 7.6 Å thick, with its lowest 60% of atoms held and Co and Si outermost. In rev-vdW-DF2 its surface energy is 16% above that of the lowest face that was tried, (111), at chemical potentials midway between those of the film's equilibria with its two neighbouring solids. In rev-vdW-DF2's tests of this slab with Cl, CO and an adatom, a finer k-mesh than the energies' moved an energy of adsorption by up to 0.03 eV (1.8%), a wider cell (where the site was the same) by 0.02 eV (1.3%), and more held layers by 0.03 eV (1.8%), where the percentages are of those energies' mean size.", "method": "Plane-wave PAW DFT in our DFT code. rev-vdW-DF2 made the structures and vibrations, from starts that learned potentials proposed, and r²SCAN+rVV10, optB88-vdW and RPBE are single points on those structures. optB88-vdW is close kin to rev-vdW-DF2, so their agreement shows little, and RPBE has no dispersion, so it binds large fragments too weakly. A star marks what is adsorbed. Each fragment is alone in its cell on a clean face, where a film that grows is crowded and rough. Energies are electronic, with no zero-point energy unless they say so. The slab is Co30Si60, with its lowest 54 atoms held, in a cell of 1.21 nm² by 22.5 Å, with a dipole correction. Its k-mesh is 2×2 shifted for structures and 3×3 shifted for energies, which are extrapolated from a Gaussian smearing of 0.2 eV. Each energy had a search for lower electronic states. rev-vdW-DF2's also tested for a magnet, and the other methods have spin only where it found one. Wavenumbers are with the slab held still, so by the reduced mass the stretch of a bond to one of its atoms is too low, by up to about half where that atom is much the lighter. Reactants and products are each at their lowest found, and apart, from runs that aren't among those timed here. Atoms count as bonded within 1.22 times the sum of their covalent radii plus 0.1 Å, and hollows of different stacking aren't told apart.", "search": "The learned potential PET-MAD began 18 scans and 40 guesses with the bonds half made, and refined the lowest, which it also tried at 24 other places. Another learned potential climbed from 32 copies of the lowest tops. DFT tried 1 of the lowest paths, and a lower one may exist. Moves between sites and conformers are taken to be faster than the step. One calculator jumped between all these structures, which is the likely cause of any warning on its trajectory's energy.", "known_errors": ["Against 15 barriers of small molecules on Ru, Rh, Ir and NiAl, derived from measurements (three are those of functionals that match molecular beams, one of them RPBE), the mean absolute error was 0.41 eV (46% of the mean size) in rev-vdW-DF2, 0.50 (55%) in r²SCAN+rVV10, 0.35 (39%) in optB88-vdW and 0.16 (18%) in RPBE. On average rev-vdW-DF2 put the 7 from the gas 0.56 eV (77%) too low, the 5 splittings on the surface 0.29 eV (31%) too low and the 3 recombinations 0.28 eV (22%) too high. In rev-vdW-DF2, 29 differences between them of over 0.2 eV (0.87 on average) were 58% off, and 86% had the right sign. So rev-vdW-DF2 missed our pass mark (0.2 eV and 25%, with differences under 50% off and 85% right in sign). RPBE met it. Trends between faces are barely tested. No measured case had a halogen, a precursor or a large ligand, or was on Mo or a silicide.", "A random 162 steps were searched again on PET-MAD alone, about three times as hard and from another seed. In rev-vdW-DF2 its top was over 0.1 eV lower (about 14% of a typical barrier) in 24, and that much higher in 11. Only 10 of the lower ones were converged saddles that lead to the products, and those were at most 0.5 eV lower.", "As a test of the program alone, VASP made r²SCAN+rVV10 single points on the same structures for 1099 steps of smaller fragments without spin. Its barriers differed from our DFT code's by a mean 0.004 eV (0.6% of their mean size), and by at most 0.03."], "outcome": "The top is a saddle that was converged on DFT's forces, with a negative curvature along its mode. DFT relaxations from its two sides gave the structures before and after it. Those could stop at 0.05 eV/Å, so either may be a shelf and no true minimum.", "top_above_the_reactants_eV": {"rev-vdW-DF2": 0.64, "r²SCAN+rVV10": 0.68, "optB88-vdW": 0.69, "RPBE": 0.74, "range": "0.10 eV, 15% of their mean size (0.05 eV without RPBE)"}, "reaction_energy_eV": {"rev-vdW-DF2": -1.27, "r²SCAN+rVV10": -1.28, "optB88-vdW": -1.36, "RPBE": -1.36, "range": "0.09 eV, 7% of their mean size (0.09 eV without RPBE)", "signs": "agree"}, "rates": {"about": "By transition-state theory, at kT/h over the highest in free energy of the top and the two sides, with no tunnelling, diffusion or count of equivalent paths. Where two fragments meet, a constant is per site, and is to be multiplied by both coverages. The adsorbate's atoms vibrate harmonically on a rigid slab, with imaginary modes and those under 50 cm⁻¹ raised to that, which understates the entropy of what is loosely bound.", "°C": [200, 300, 400], "forward": {"rev-vdW-DF2_zero_point_change_to_the_top_eV": -0.18, "rev-vdW-DF2_prefactor_over_the_top_at_300_°C_per_s": "7.4e+12", "log10_rate_constant_per_s": {"rev-vdW-DF2": [7.9, 8.8, 9.5], "r²SCAN+rVV10": [7.5, 8.5, 9.2], "optB88-vdW": [7.4, 8.4, 9.1], "RPBE": [6.9, 8.0, 8.7], "range": [1.0, 0.8, 0.8], "range_without_RPBE": [0.5, 0.4, 0.4]}}, "backward": {"rev-vdW-DF2_zero_point_change_to_the_top_eV": -0.1, "rev-vdW-DF2_prefactor_over_the_top_at_300_°C_per_s": "3.3e+12", "log10_rate_constant_per_s": {"rev-vdW-DF2": [-6.8, -3.4, -1.0], "r²SCAN+rVV10": [-7.3, -3.8, -1.3], "optB88-vdW": [-8.3, -4.6, -2.0], "RPBE": [-8.8, -5.1, -2.4], "range": [2.0, 1.7, 1.4], "range_without_RPBE": [1.5, 1.2, 1.0]}}}, "in_rev-vdW-DF2": {"apart": {"COH*": "C to 2 Co and 2 Si", "CO*": "C to 1 Co", "H*": "H to 1 Co and 1 Si"}, "along_the_path": {"before": {"eV_against_the_top_on_the_structures_mesh": -0.49, "parting_O2–H3_Å": 0.98, "bonded": "C to 1 Co and 1 Si"}, "top": {"eV_against_the_top_on_the_structures_mesh": 0.0, "parting_O2–H3_Å": 1.14, "bonded": "C to 1 Co and 1 Si"}, "after": {"eV_against_the_top_on_the_structures_mesh": -1.88, "parting_O2–H3_Å": 4.65, "bonded": "C to 1 Co; H to 1 Co and 1 Si"}}, "at_the_top": {"bonds_to_the_slab_Å": {"C1–Co(s)": [1.72], "C1–Si(s)": [2.38]}, "own_bonds_Å": {"C1–O2": 1.25, "O2–H3": 1.14}, "bader_charge_e": -0.34, "bader_charges_e": {"C1": 0.4, "O2": -1.13, "H3": 0.39}, "work_function_eV": {"clean": 5.09, "with_it": 5.08}, "d_band_centre_of_the_bonded_atoms_when_clean_eV": -1.17, "largest_move_of_a_slab_atom_Å": 0.22, "wavenumbers_cm-1": "563i 82 195 350 384 441 505 1119 1574", "structure_Å": "C1 0.00 0.00 1.33; O2 -0.99 -0.45 1.95; H3 -1.93 -0.62 1.32; Co(s) 1.21 0.34 0.16; Si(s) -0.60 1.85 -0.03"}}, "run_times": ["a search for a fragment's poses with the learned potential PET-MAD (93 atoms): 402 s on 16 vCPUs (Intel Xeon).", "a search for a step's saddles with the learned potential PET-MAD (93 atoms): 2,284 s on 16 vCPUs (Intel Xeon).", "rev-vdW-DF2 search for a saddle and its ends in our DFT code, with the learned potential PET-MAD choosing the steps (93 atoms): 2,084 s on 16 vCPUs (Intel Xeon).", "rev-vdW-DF2 relaxation of a slab in our DFT code (90 atoms): 25 s on 16 vCPUs (AMD EPYC).", "rev-vdW-DF2 single point on a slab in our DFT code, with a search for lower electronic states, 3 runs (90 to 93 atoms): 28 to 407 s each on 16 vCPUs (AMD EPYC).", "r²SCAN+rVV10 single point on a slab in our DFT code, with a search for lower electronic states, 2 runs (90 to 93 atoms): 142 to 234 s each on 16 vCPUs (Intel Xeon).", "optB88-vdW single point on a slab in our DFT code, with a search for lower electronic states, 2 runs (90 to 93 atoms): 46 to 110 s each on 16 vCPUs (Intel Xeon).", "RPBE single point on a slab in our DFT code, with a search for lower electronic states, 2 runs (90 to 93 atoms): 50 to 72 s each on 16 vCPUs (Intel Xeon).", "searches for saddles and their ends with a learned potential, and not DFT (93 atoms): 9 s on one shared H100.", "rev-vdW-DF2 force constants of an adsorbate by finite differences in our DFT code (93 atoms): 469 s on 16 vCPUs (Intel Xeon)."]}